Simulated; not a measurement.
{"formula": "Ba3PtAl10O20", "space_group": "C2/m", "property": "Seebeck coefficient against doping and temperature", "of": {"carriers": "electrons"}, "method": {"name": "Boltzmann equation at a constant relaxation time, on r²SCAN's bands with spin–orbit coupling", "program": "The DFT code and BoltzTraP2 26.3.1", "known_error": "In our only tests with gaps over 1 eV in r²SCAN, on three oxides and TiCoSb, whose gaps reach 2.2 eV, it fell short of all 14 measured coefficients, typically by a third. Our checks add no k-points between the lines that a note describes, so a value can occasionally be off by several times what they show, above all where many bands cross near an edge, as in a supercell."}, "notes": ["Each mass is that of one parabolic band with as many electrons and the same conductivity or Seebeck coefficient.", "The values without an axis are for grains of all orientations side by side. In so low a symmetry the axes are the conductivity's principal ones, which are found anew at each doping and temperature.", "While one sign of carrier conducts, the coefficient depends on how the relaxation time changes with energy, and not on its length. The second set of values has scattering in proportion to the density of states, which in doped crystals missed measurements by more, nearly always falling short, and sometimes had the wrong sign.", "Doping only moves the Fermi level in the static crystal's bands, which is crude at 10²¹ per cm³. Phonon drag and polarons are left out, and whether the crystal can be so doped or so heated isn't calculated.", "The remaining notes are on the crystal's structure and ground state.", "In our tests on compounds of Rh, Ir, Pd, Pt or Au with oxygen or a halogen, the gap in r²SCAN was typically 30 to 50% narrower than HSE06's, which may itself be too wide."], "caution": "Some of these results are doubtful; see the notes after them.", "values": {"net_doping_per_cm3": [1e+18, 1e+19, 1e+20, 1e+21], "seebeck_coefficient_microvolt_per_K": {"300 K": [-736, -537, -337, -122], "600 K": [-754, -556, -357, -150], "900 K": [-792, -593, -395, -199]}, "seebeck_coefficient_with_scattering_by_density_of_states_microvolt_per_K": {"300 K": [-751, -552, -352, -140], "600 K": [-803, -604, -406, -212], "900 K": [-858, -660, -462, -269]}, "seebeck_coefficient_by_axis_microvolt_per_K": {"best conducting": {"300 K": [-734, -535, -335, -120], "600 K": [-744, -546, -346, -136], "900 K": [-768, -569, -370, -168]}, "second": {"300 K": [-739, -541, -341, -125], "600 K": [-751, -552, -353, -144], "900 K": [-779, -581, -382, -182]}, "third": {"300 K": [-735, -536, -336, -120], "600 K": [-791, -592, -394, -203], "900 K": [-861, -663, -465, -277]}}, "conductivity_over_relaxation_time_1e18_per_ohm_m_s": {"300 K": [0.00034, 0.0034, 0.033, 0.28], "600 K": [0.00019, 0.0019, 0.019, 0.16], "900 K": [0.00015, 0.0015, 0.015, 0.13]}, "conductivity_over_relaxation_time_by_axis_1e18_per_ohm_m_s": {"best conducting": {"300 K": [0.00053, 0.0053, 0.052, 0.43], "600 K": [0.00029, 0.0029, 0.028, 0.23], "900 K": [0.00021, 0.0021, 0.021, 0.18]}, "second": {"300 K": [0.00033, 0.0033, 0.033, 0.28], "600 K": [0.00019, 0.0019, 0.018, 0.16], "900 K": [0.00014, 0.0014, 0.014, 0.13]}, "third": {"300 K": [0.00016, 0.0016, 0.015, 0.13], "600 K": [9.6e-05, 0.00095, 0.0094, 0.083], "900 K": [9.9e-05, 0.00099, 0.0099, 0.098]}}, "fermi_level_above_the_conduction_band_bottom_eV": {"300 K": [-0.2, -0.14, -0.08, -0.02], "600 K": [-0.42, -0.3, -0.18, -0.05], "900 K": [-0.64, -0.46, -0.28, -0.09]}, "conductivity_mass_in_electron_masses": {"300 K": [83, 83, 85, 100], "600 K": [150, 150, 150, 180], "900 K": [190, 190, 190, 210]}, "seebeck_mass_in_electron_masses": {"300 K": [6.5, 6.5, 6.4, 4.6], "600 K": [3.8, 3.8, 3.7, 3.1], "900 K": [3.4, 3.4, 3.3, 3.2]}, "highest_power_factor_over_relaxation_time_1e10_W_per_m_K2_s": {"300 K": 0.57, "600 K": 0.4, "900 K": 0.53}, "doping_at_that_power_factor_per_cm3": {"300 K": 4e+20, "600 K": 6e+20, "900 K": 1e+21}, "seebeck_coefficient_at_that_power_factor_microvolt_per_K": {"300 K": -206, "600 K": -203, "900 K": -199}, "gap_of_these_bands_eV": 3.22}, "structure": {"cell": {"a": 15.602, "b": 11.342, "c": 5.053, "beta": 108.05}, "sites": [["Ba", "2a", 0, 0, 0], ["Ba", "4i", 0.2771, 0, 0.2565], ["Pt", "2b", 0, 0.5, 0], ["Al", "4h", 0, 0.3642, 0.5], ["Al", "8j", 0.1358, 0.2862, 0.1639], ["Al", "8j", 0.1471, 0.1399, 0.6602], ["O", "4i", 0.1068, 0, 0.5323], ["O", "4i", 0.4361, 0, 0.5933], ["O", "8j", 0.0702, 0.3741, 0.8804], ["O", "8j", 0.0856, 0.2549, 0.4328], ["O", "8j", 0.1382, 0.1515, 0.9976], ["O", "8j", 0.2385, 0.3562, 0.3082]], "relaxed_in": "r²SCAN", "starting_structure": "a guess, made by putting other elements into another crystal's structure, and relaxing or resizing it with learned potentials"}, "ground_state": {"method": "r²SCAN", "program": "dft", "energy_above_hull_meV_per_atom": 0, "magnetic_order": "none"}, "notes_on_the_results": {"notes": ["The electrons are so heavy that they may hop rather than move in bands, which the calculation assumes.", "The bands have a gap of 3.22 eV, against a gap of 3.22 eV without spin–orbit coupling.", "Within 0.3 eV of their bottom, the conduction bands have minima at the zone-boundary point k = (1, 0, −0.5) (one valley) and at the zone-boundary point k = (0, 0, 0.5) (one valley, 0.20 eV higher). Here k is in the reciprocal axes of the conventional cell. Valleys with a barrier of under 15 meV between them count as one. Where two bands cross, the interpolation can make the crossing look like a valley.", "The sums count the calculated bands' states within 1.2 eV of the band edges, with BoltzTraP2's limit on the Fermi function's argument (fd._FD_XMAX) set to 60. For the second set, our script finds the mean squared velocity at each energy in bins of 0.005 meV, on up to eight randomly shifted k-meshes.", "BoltzTraP2 interpolated the bands from 585 k-points that symmetry leaves distinct, and misses further points near the edges by about 1 meV. The crystal's lattice planes lie up to 9.0 Å apart, so each k-point near a band edge was put on a line of 16 across the zone, at right angles to those planes. As a check, the sums were repeated with lines of half as many, with other random shifts. That changes the given tables of Seebeck coefficients and conductivities by 1% or less, with a coefficient's size taken as at least 86 μV/K and at most 500.", "The highest power factor is sought among the dopings of 10¹⁷ to 10²¹ per cm³ that give the coefficient the carriers' own sign, and leave the Fermi level within 0.5 eV of the gap. At 900 K it is still rising at one of those limits."]}, "run_times": {"this_property": ["r²SCAN+SOC single point with band energies, 2 runs (34 atoms, 24 k-points): 25 s (bands at 34 k-points) and 1.8 min (bands at 97 k-points) on 16 vCPUs.", "r²SCAN+SOC single point with band energies, 3 runs (34 atoms, 24 k-points): from 2.6 min to 5.3 min (both of those: bands at 167 k-points) on 16 vCPUs (Intel Xeon), summing to 13 min.", "BoltzTraP2, band interpolation and Boltzmann transport, 2 runs (34 atoms, 6 bands): 8 s (241 irreducible k-points) and 13 s (585 irreducible k-points) on 4 vCPUs (AMD EPYC).", "BoltzTraP2, band interpolation and search for valleys (34 atoms, 6 bands, 91 irreducible k-points): 2 s on 4 vCPUs (AMD EPYC).", "Together these used 4.0 vCPU-hours."]}}